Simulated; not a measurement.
{"formula": "PrAuAl", "space_group": "Pnma", "property": "optical response and colour of a metal", "method": {"name": "r²SCAN", "program": "our DFT code", "known_error": "In our tests on 21 metals, its reflectance near 633 nm missed the measured one by 4 percentage points in the median, but by 19 to 28 in copper, TiN and AuAl₂, and in an earlier test by 38 in VN."}, "notes": ["The spectrum is that of independent particles, without local fields or spin–orbit coupling. The free electrons' damping isn't calculated, but taken as 0.1 eV. The transitions between bands are smeared by 0.1 eV, and their lifetimes, which would smooth peaks and dips, are left out.", "A reflectance is a flat surface's at normal incidence, and the colour is that of its mirror reflection in daylight. They and ε are means over polarisations. The film is free-standing and has that mean ε, and the sunlight is AM1.5G. The sphere is far smaller than the wavelength, and a value for a range is a mean over photon energy.", "r²SCAN puts the filled d bands of Au too high, so any transitions from them begin too low, in a true metal by some tenths of an eV. The 4f electrons of Pr are held in the core, so every transition from or to them is missing.", "The lowest plasmon is taken as the first energy at which ε₁ rises through zero with an ε₂ under 2, or under 5 if that zero is sharp. The strongest peak of energy loss can lie far higher. Over 8 eV ε₁ often grazes zero, so the plasmon can be many eV wide, and another zero could have counted. Its energy hasn't been tested against measurement.", "The remaining notes are on the crystal's structure and ground state.", "Pr is calculated as trivalent, with its 4f electrons held in the core, so their moment and levels are left out. Its PAW file is pslibrary's, regenerated with an added f projector that was set by agreement with VASP.", "The ground state's values with spin–orbit coupling are our DFT code's without it, plus the changes that VASP finds in r²SCAN, since our DFT code can't add it with our PAW files that hold 4f electrons in the core."], "caution": "The crystal's structure or ground state is in some doubt; see the notes after the results.", "values": {"unscreened_plasma_energy_of_free_electrons_eV": 3.17, "least_unscreened_plasma_energy_over_polarisations_eV": 2.76, "polarisation_of_plasmon_and_onset": "along b", "lowest_plasmon_eV": 12.93, "interband_onset_eV": null, "reflectance_percent": {"450 nm": 43, "550 nm": 51, "633 nm": 56, "650 nm": 56}, "permittivity_at_633_nm": {"ε1": -3.6, "ε2": 18}, "interband_ε2": {"0.5 eV": 49, "0.75 eV": 39, "1 eV": 42, "1.25 eV": 30, "1.5 eV": 23, "2 eV": 18, "3 eV": 9.6, "5 eV": 7.7}, "plasmonic_quality_−ε1/ε2_at_633_nm": 0.19, "colour_CIELAB": {"L*": 77, "a*": 4, "b*": 10, "C*": 10}, "sunlight_absorbed_by_an_opaque_piece_percent": 43, "daylight_through_a_10_nm_film_percent": 33, "width_of_hyperbolic_range_eV": 0.0, "absorption_of_a_small_sphere_in_water_um2_per_um3": {"400 to 700 nm": 21, "700 to 1350 nm": 5.6}, "mean_interband_ε2_from_800_to_2500_nm": 35}, "structure": {"cell": {"a": 7.578, "b": 4.594, "c": 7.784}, "sites": [["Pr", "4c", 0.0106, 0.25, 0.1938], ["Au", "4c", 0.3012, 0.25, 0.9087], ["Al", "4c", 0.1728, 0.25, 0.5818]], "relaxed_in": "r²SCAN", "starting_structure": "a calculated one from the Materials Project"}, "ground_state": {"method": "r²SCAN", "program": "our DFT code", "energy_above_hull_meV_per_atom": 0, "magnetic_order_without_4f_moments": "none"}, "notes_on_the_results": {"notes": ["The free electrons' plasma energy is 3.17 eV (3.1 along a, 3.6 along b and 2.8 along c). The plasmon is given for light polarised along b, where the crystal conducts best. That polarisation's ε₁ first rises through zero at 2.27 eV, but with an ε₂ of 7.9 that is too damped to count as a plasmon. The lowest zero that is sharp, or has little loss, is the plasmon at 12.93 eV.", "For light polarised along b, the ε₂ of the transitions between bands is already over 1 at 0.3 eV, the lowest energy that is looked at, so no onset is given. A clear window, in which it stays under 1 just above the plasmon, is looked for only where the plasmon lies under 5 eV.", "At 633 nm, by axis, ε is −7.1 + 14i along a, −1.5 + 12i along b and −2.1 + 30i along c. Depending on the polarisation, it reflects 60% along a, 47% along b and 61% along c, a contrast of 14 points.", "The absorption of a small sphere of it in water has no strong, clear peak between 0.5 and 5 eV, but rises to 65 μm² per μm³ by 5 eV. The sphere's plasmon needs ε₁ near −3.5 and a small ε₂.", "From 2.27 eV to 4.02 eV, ε₁ is negative for one polarisation and positive for another, and that is the widest of several such stretches. But to count as hyperbolic it has to be larger in size than ε₂ in both, and no such range is 0.05 eV wide. Within that stretch it comes nearest at 2.48 eV, where ε is 0.19 + 7.9i along a, 3.9 + 8.7i along b and −6.7 + 13i along c.", "The remaining notes are on the crystal's structure and ground state.", "Learned potentials relaxed some other structures of this formula and put them higher, and DFT didn't calculate them, so one may still be lower."]}, "run_times": {"this_property": ["Our DFT code, r²SCAN single point with independent-particle optics (12 atoms, 224 k-points, 97 empty bands): 36 min on 4 vCPUs (AMD EPYC)."]}}